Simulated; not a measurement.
{"film": "amorphous InGaZnO₄ (cooled at 3 K/ps)", "defect": "one H in an oxygen vacancy", "series": "Single H atoms in oxygen vacancies in amorphous InGaZnO₄ (cooled at 3 K/ps), from site to site", "method": "Plane-wave PAW DFT in our DFT code, at the one k-point (¼, ¼, ¼) and at the film's own fixed lattice. r²SCAN found the structures, with the middle of a smooth cutoff at 330 eV in the searches and then at 540 eV. HSE06, DD-PBE0 and HISS are single points at those structures, at 510 eV. DD-PBE0 has 1/ε∞ = 0.275 of exact exchange, by the film's calculated ε∞, and HISS is a double range-separated hybrid. An even number of electrons was relaxed without spin, and then tested for a lower magnetic state in r²SCAN, but in the hybrids only at saddles with a narrow gap. \"HSE06, relaxed\" is no single point, but has each structure converged again in HSE06. At each charge DFT relaxed starting structures about the site, and for a full shell that stayed there a learned potential proposed more. The lowest form at the site was taken, which needn't be the lowest in the cell. Where hops were searched, it then settled, step by step, into any lower minimum that it reaches with its electrons kept, either over less than 0.2 eV or, if that minimum is no hop away, by a way no higher than its lowest hop. Values are for the settled form unless they say otherwise. Only forms with the H on metal were searched, and a hydroxyl beside trapped electrons may lie lower. Further electrons count as the defect's if a metal within 4.2 Å of the H has a good share of them, so their trap may be a new bond beside it. Some starts at −1 moved metals or an O by 1 to 3 Å to make room for one, and how fast such a form arises is unknown. The learned potential followed up only the first round of those starts, and only where that gave a new or lower form. A formation energy has the Fermi level at the conduction edge, counts O from ½O₂ and H from ½H₂ at rest, and has Kumagai and Oba's correction for a charge's images. A level (q/q′) is the Fermi level at which those charges tie. Levels are counted from the same method's conduction edge in the perfect cell, with its atoms at rest, so a negative one is in the gap and a positive one in the band. That edge is at Γ, from a 2×2×2 mesh. Electrons that spread over more than a quarter of the atoms are the band's, and give no value. Atoms' shares and charges, lengths and harmonic wavenumbers are r²SCAN's. A free energy adds the ideal gas and three modes for each atom that comes or goes, and no other change in the film's vibrations or edges. To see whether the glass itself had relaxed, each full shell's form was undone, with any missing O put back in the best of up to 25 holes. A form one hop away wasn't, and may include such a gain. It's the end of one of the lowest few hops, and others may end lower. In, Ga and Zn count as bonded to O within 2.65, 2.35 and 2.5 Å, and to H within 2.45, 2.2 and 2.25. A bond to O is broken or made if it passes that by 0.15 Å on both sides. Coordinates are in Å from the O, the vacant site, the H or the middle of two H.", "film's_making": "The film is modelled by 8 cubic, periodic and stoichiometric cells of 168 atoms, with no surface and no hydrogen of their own. A learned potential cooled each from a melt, at 3 K/ps from 1,900 to 700 K, at no pressure. r²SCAN relaxed the cells to zero pressure, though a cube keeps a shear stress of about 1 GPa, and aged them: it put a vacancy (neutral, and +2) or a proton at each O, or a hydride beside each metal atom, relaxed, undid that and relaxed again, and kept any form that was over 0.04 eV lower with no O–O or metal–metal bond. A wider search can still find lower ones. A sputtered or ALD film isn't made so, and its structure may differ.", "known_errors": "At 34 sites r²SCAN's search was repeated with twice the effort and another seed. Of their 60 forms, 49 kept their energy within 0.05 eV. Seven came out lower, by up to 0.4 eV (about 30% of r²SCAN's gap), and four higher, by up to 0.75. Forms in five compositions were relaxed again in cells eight times as large, in r²SCAN at the lower cutoff and with no new search. Some bare vacancies then gave their electrons to the band, and fell by 0.4 to 1.5 eV (30% of r²SCAN's gap or more), so the small cell can hold forms that a film wouldn't. They were all three neutral ones whose filled level lay within 0.3 eV of the conduction edge, three of 13 from there to 0.7, and seven of nine at +1 within 0.6, but none of 13 deeper forms. With electrons kept at the defect, 39 levels moved by 0.05 eV (root mean square; 4% of that gap), and 81 formation energies by 0.06, but 20 others, in which more than five atoms move over 0.5 Å, by 0.18 (15%). At the same structures, 16 r²SCAN levels differed in VASP by 0.04 eV, and 40 formation energies by 0.07 (root mean squares; 3 and 5% of the gap). From each method's conduction edge, 29 levels lay on average 0.57 eV higher in r²SCAN than in the RPA with G₀W₀'s edge, and 0.40 higher in HSE06 (19 and 14% of G₀W₀'s gap). DD-PBE0's and HISS's differed from the RPA's by 2 and 5% of it (root mean squares), though their gaps are 17% wider. Those tests were made before starts that rearrange the film were added at −1. With about twice the starts, that form's energy then stayed within 0.05 eV at 11 of 16 sites, fell at two, by up to 0.7 eV (about half of r²SCAN's gap), and rose at three, by up to 0.5. In cells eight times as large, 20 forms with two electrons trapped beside one H were relaxed again too. Five of the nine whose filled level lay over r²SCAN's conduction edge or within 0.3 eV of it gave them to the band, but none of 11 deeper ones. With their electrons kept, their levels moved by 0.05 eV (root mean square; 3% of r²SCAN's gap). ", "lab_check": "We found no measured thermodynamic level or formation energy of this defect in an amorphous film, so those and their trends with composition are unchecked. In crystalline ZnO, r²SCAN makes H on an O site a shallow donor, as is observed. Five of hydrogen's harmonic wavenumbers in crystalline ZnO and In₂O₃ were 5.3% from measured ones in r²SCAN (root mean square, with the stretches' anharmonicity taken out), which just misses our bar of 5%. This defect's two were 8% low and 5% high. HSE06's gap of amorphous InGaZnO₄ is 21% under measured ones, and DD-PBE0's and HISS's are 8 to 9% over.", "cell": {"atoms": "In24 Ga24 Zn24 O96", "side_Å": 12.76, "film's_density_g/cm³": 5.88}, "site": "cell 4, site 151 (Ga2Zn), an O that was chosen at random, apart from its cell's others", "that_O_in_the_perfect_film": {"its_metals_(and_how_many_O_each_has)": "Ga at 1.84 Å (4 O), Ga at 1.87 Å (4 O), Zn at 1.97 Å (4 O)", "Bader_charge_e": -1.3, "electron's_potential_energy_over_the_mean_at_O_eV": -0.46, "atoms_within_3.5_Å_xyz": "O 0.00 0.00 0.00; Ga 1.15 -0.02 -1.44; Ga -0.53 1.62 0.76; Zn 0.23 -1.10 1.62; O 0.74 1.67 2.11; O 0.53 1.34 -2.57; O 2.24 -0.92 1.74; O -2.31 -0.03 -1.91; Ga -2.35 -1.63 -1.01; O 1.32 -1.61 -2.26; O -2.36 1.75 0.98; O -1.05 -0.26 2.93; O -2.74 -1.41 0.81; O 2.97 0.50 -1.05; O 0.03 3.23 0.05; O -1.05 -2.98 -1.02"}, "cell's_gap_eV": {"r²SCAN": 1.55, "HSE06": 2.65, "DD-PBE0": 3.59, "HISS": 3.59, "HSE06, relaxed": 2.69}, "calculated_static_permittivity_in_the_correction": 12.8, "charges": [{"charge": "+1", "starting_structures": "28", "hydrogen_is": "H on metal", "hydrogen": [{"nearest_O_Å": 2.576, "its_metals": "Zn at 1.72 Å (4 O), In at 1.96 Å (5 O)", "Bader_charge_e": -0.45}], "has_settled_at_another_O_site": {"its_metals_(and_how_many_O_each_has)": "Ga at 1.80 Å (4 O), Ga at 1.85 Å (4 O), Zn at 1.99 Å (4 O)", "Bader_charge_e": -1.3, "electron's_potential_energy_over_the_mean_at_O_eV": 0.07}, "from_the_chosen_site_Å": 2.35, "film's_change": {"furthest_move": "O by 2.34 Å", "move_over_0.5_Å": "5 O, 3 Zn and 2 In", "bonds_broken": "3 In–O, 1 Ga–O and 2 Zn–O", "bonds_made": "3 In–O, 3 Ga–O and 4 Zn–O"}, "atoms_within_3.5_Å_xyz": "H 0.00 0.00 0.00; Zn -0.18 1.15 1.27; In -0.93 -1.65 0.47; Zn 2.14 -0.42 0.90; O -1.78 -1.00 -1.57; O -0.55 -0.56 2.46; O 1.23 -2.18 0.90; O -0.13 2.75 -0.03; O 0.86 0.88 -2.50; O 1.86 1.44 1.49; Ga 0.77 2.45 -1.61; O -3.04 0.80 0.45; Ga -2.89 0.57 -1.42; O 3.25 -0.41 -0.65; In -0.41 -0.78 -3.28", "H's_wavenumbers_cm⁻¹": [1298, 1103, 665], "formation_energy_eV": {"r²SCAN": 1.96, "HSE06": 2.0, "DD-PBE0": 2.41, "HISS": 2.63, "HSE06, relaxed": 2.03}, "of_which_the_images'_correction_in_r²SCAN_eV": 0.07, "formation_energy_at_the_chosen_site,_before_it_settles_eV": {"r²SCAN": 3.16, "HSE06": 3.25, "DD-PBE0": 3.68, "HISS": 3.99, "HSE06, relaxed": 3.27}, "to_add_for_a_free_energy_eV": {"note": "Those two gases can't be in equilibrium together. In H₂, water sets a far lower potential for O, which wasn't calculated."}}, {"charge": "0", "starting_structures": "8, of which 8 gave electrons to the conduction band", "no_form": "r²SCAN found none here, and the hybrids weren't tried."}, {"charge": "−1", "starting_structures": "65, of which 37 gave electrons to the conduction band, 3 went to another place or bonding and 2 trapped their charge elsewhere in the film", "hydrogen_is": "H on metal", "hydrogen": [{"nearest_O_Å": 2.484, "its_metals": "Zn at 1.62 Å (3 O), In at 2.11 Å (6 O)", "Bader_charge_e": -0.44}], "trapped_electrons": {"of_the_highest_filled_level": "Ga with 3 O has 15% (and gains 0.63 e), Ga with 3 O has 14% (and gains 0.59 e)", "closest_of_those_metals": "Ga–Ga at 2.54 Å, against 3.22 in the perfect film"}, "from_the_chosen_site_Å": 2.22, "film's_change": {"furthest_move": "O by 0.50 Å", "bonds_broken": "1 In–O"}, "atoms_within_3.5_Å_xyz": "H 0.00 0.00 0.00; Zn -0.03 0.87 1.37; In -0.85 -1.88 0.49; O -1.63 -1.10 -1.52; Zn 2.29 -0.56 0.88; O -0.46 -0.77 2.48; O 0.86 0.79 -2.48; O 1.33 -2.27 0.84; O 1.97 1.28 1.51; Ga 0.70 2.36 -1.52; Ga -2.69 0.47 -1.36; O -2.97 0.71 0.48; O -1.26 1.83 2.58; In -0.32 -0.91 -3.28; O 3.38 -0.51 -0.69", "H's_wavenumbers_cm⁻¹": [1558, 838, 592], "trapped_electrons'_Kohn–Sham_level_eV": {"r²SCAN": -0.85, "HSE06": -1.58, "DD-PBE0": -2.46, "HISS": -2.27, "HSE06, relaxed": -1.61}, "formation_energy_eV": {"r²SCAN": 4.9, "HSE06": 4.58, "DD-PBE0": 4.22, "HISS": 4.55, "HSE06, relaxed": 4.55}, "of_which_the_images'_correction_in_r²SCAN_eV": 0.11, "to_add_for_a_free_energy_eV": {"for its H, against 0.05 bar of H₂": {"100 °C": 0.3}, "note": "Those two gases can't be in equilibrium together. In H₂, water sets a far lower potential for O, which wasn't calculated."}}], "level_(+1/−1)_from_the_conduction_edge_eV": {"r²SCAN": 1.47, "HSE06": 1.29, "DD-PBE0": 0.91, "HISS": 0.96, "HSE06, relaxed": 1.26}, "stable_charge_at_the_conduction_edge,_before_any_hop": {"r²SCAN": "+1", "HSE06": "+1", "DD-PBE0": "+1", "HISS": "+1", "HSE06, relaxed": "+1"}, "those_methods_agree_on_it": true, "formation_energy_of_this_site's_vacancy_with_no_H,_before_any_settling_elsewhere,_by_charge_eV": {"+2": {"r²SCAN": 3.49, "HSE06": 3.73, "DD-PBE0": 4.58, "HISS": 4.92, "HSE06, relaxed": 3.78}, "0": {"r²SCAN": 4.06, "HSE06": 3.93, "DD-PBE0": 4.0, "HISS": 4.46, "HSE06, relaxed": 3.93}}, "energy_of_filling_it_from_H₂,_for_each_H,_with_electrons_at_the_conduction_edge_eV": {"from charge 0 to +1": {"r²SCAN": -0.9, "HSE06": -0.68, "DD-PBE0": -0.32, "HISS": -0.48, "HSE06, relaxed": -0.65}, "from charge +2 to +1": {"r²SCAN": -0.34, "HSE06": -0.48, "DD-PBE0": -0.9, "HISS": -0.94, "HSE06, relaxed": -0.5}}, "notes": ["At charge +1, it settled outside the places or the bonding that were searched, and the values are for where it went.", "At charge −1, a start whose charge was trapped further off, and so doesn't count as this defect's, lay 0.8 eV lower in the search."], "note_on_the_runs": "A run of rough relaxations has up to four, with the time of all and the steps of the longest.", "run_times": ["rough r²SCAN relaxations of a search, in our DFT code, 34 runs (168 atoms): 49 to 783 s each on 8 vCPUs (AMD EPYC, Intel Xeon).", "relaxations with a learned potential, and not DFT, 2 runs (168 atoms): 7 to 8 s each on one shared H100.", "rough r²SCAN relaxations of a search, in our DFT code, 24 runs (168 atoms): 94 to 1,140 s each on 4 vCPUs (AMD EPYC, Intel Xeon).", "r²SCAN relaxation and single point, in our DFT code, 5 runs (168 atoms): 210 to 263 s each on 8 vCPUs (AMD EPYC).", "single points in HSE06, DD-PBE0, HISS, with the search for lower states, in our DFT code, 3 runs (168 atoms): 43 to 63 s each on one H200.", "HSE06 relaxation and single point, in our DFT code, 3 runs (168 atoms): 19 to 31 s each on one H200.", "r²SCAN force constants by finite differences, in our DFT code, 3 runs (168 atoms): 171 to 231 s each on 8 vCPUs (AMD EPYC).", "single points in HSE06, DD-PBE0, HISS, with the search for lower states, in our DFT code (168 atoms): 38 s on one H100.", "HSE06 relaxation and single point, in our DFT code (168 atoms): 21 s on one H100.", "the molecule O₂ in each method, in our DFT code (2 atoms): 256 s on 8 vCPUs (AMD EPYC).", "the molecule H₂ in each method, in our DFT code (2 atoms): 149 s on 8 vCPUs (AMD EPYC).", "single points in r²SCAN, HSE06, DD-PBE0, HISS, with the search for lower states, in our DFT code (168 atoms): 173 s on one H200.", "single points in HSE06, with the search for lower states, in our DFT code (168 atoms): 38 s on one H200."]}